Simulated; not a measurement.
{"title": "Electromigration barriers: the Ir vacancy on Ir(331)", "crystal": {"formula": "Ir", "structure": "fcc", "space group": "Fm-3m (225)", "r²SCAN conventional cell's edges in Å, and its angles": [3.845, 3.845, 3.845, 90.0, 90.0, 90.0]}, "face": "An ideal cut, bare and relaxed, with no search for a reconstruction.", "method": "Plane-wave PAW DFT, in a periodic slab of 77 atoms, 8.7 Å thick, with its lowest layers held, about 15 Å of vacuum and a dipole correction, at the perfect crystal's lattice at 0 K, with no spin–orbit coupling or zero-point energy. The learned potential PET-MAD proposed the starting structures, and gives none of the values. Structures and vibrations are r²SCAN's, without spin, with 0.25 eV of Gaussian smearing and k-points about 0.19 Å⁻¹ apart. Energies are single points on an interpolated mesh that is twice as fine, extrapolated from 0.15 eV of smearing to none, each with a search for lower electronic and magnetic states at 0.28 Å⁻¹. PBEsol and RPBE take those structures, scaled to their own volumes of the crystal. The smooth cutoff's middle is 570 eV in r²SCAN and 360 eV in the others.", "lab_check": "This method missed its lab check. The main method differed from 11 measured barriers of a metal's own adatom, on faces of Al, Cu, Ir, Rh and W, by 22% on average (9 too high), and gave no value for 1 more. Our limit for passing is 20%. Vacancies, formation energies and compounds' faces are unchecked.", "our_tests": "In r²SCAN, on pure metals, larger slabs moved 47 defects' easiest barriers on average by 5% of their mean size (0.29 eV at most, and 8 by over 10%), their formation energies by 10% (0.22 eV, and 22), and 39 activation energies by 4% (0.28 eV, and 7). Denser k-points moved barriers and activation energies by under 1% on average, and δD's prefactor by up to twofold. Compounds' faces weren't tested so. A search can miss a lower form or route. ", "about": "As this defect travels it carries 1 Ir atom the other way. A migration barrier is the highest saddle of the lowest route found on which the defect advances without end, over the lowest form that has the same atoms, which needn't lie on that route. How much it carries depends on its number too, so the activation energy adds its formation energy, with atoms taken from or given to the bulk. δD is its number per area in equilibrium, with its vibrations' entropy, times its diffusion coefficient and an atom's volume, on a terrace with no steps or thermal expansion. Neither δD nor the activation energy is given where it forms for under 0.15 eV in this slab, since a face with so cheap a defect wouldn't stay as it was cut. Rates are from classical harmonic transition-state theory, with the forms in equilibrium with each other, and are poor for barriers under about 0.15 eV. All methods use r²SCAN's vibrations of all the free atoms, in which any mode under 0.7 THz counts as that, but for a saddle's unstable one. Diffusion is that of a walk on the listed hops. A hop with no prefactor of its own takes that of r²SCAN's limiting one, and a form with no vibrations of its own takes the entropy of r²SCAN's lowest. The walk's count of parallel paths can be threefold off. The temperatures stand for a working chip, an accelerated test and the hottest step in making its wiring, at zero pressure. The current's force isn't calculated here. Lengths are in Å, volumes in Å³, charges in e and moments in μB. Bader charges are rough, and are left out where the program found their basins unstable.", "search": {"about": "The potential tried hops of near atoms into an empty site, and of two in a chain where one alone fell back. The defect had to stay within about 5 Å across, with at most three further misplaced atoms or empty sites, and no deeper than 1.6 Å. It sought no saddle over 7 eV. r²SCAN screened the likely hops by single points, and refined the lowest routes by climbing-image elastic bands.", "on the potential": {"forms": 3, "elastic bands": 55}, "in r²SCAN": {"single points": 10, "relaxations": 3, "elastic bands": 3}}, "formation energy of its lowest form, eV": {"r²SCAN": 0.79, "PBEsol": 0.82, "RPBE": 0.72, "spread": "0.10 eV, or 13% of their mean size"}, "supercell": [[9.5158, 5.9255, 0.0], [-9.5158, 5.9255, 0.0], [0.0, 0.0, 24.0]], "top layers of the clean face, in r²SCAN": {"Ir": {"mean Bader charge": -0.04}}, "forms, with energies over each method's lowest": [{"form": 1, "energy, eV": {"r²SCAN": 0.0, "PBEsol": 0.0, "RPBE": 0.0}, "in r²SCAN": {"parts": [{"part": "Ir vacancy", "site's depth under the top": 0.0, "neighbours": {"Ir": "1 at 2.52, 2 at 2.62, 2 at 2.65, 2 at 2.79"}, "neighbours in the perfect cell": {"Ir": "1 at 2.60, 2 at 2.63, 2 at 2.64, 2 at 2.72"}}], "structure": {"elements, in order": "Ir76", "positions": [[4.0782, 4.0543, 6.5], [-4.0782, 7.7967, 7.3821], [5.4376, 5.6136, 8.2642], [4.0782, 3.4306, 9.1463], [-4.0782, 7.173, 10.0284], [-2.7188, 9.9798, 6.5], [-1.3594, 7.7967, 7.3821], [8.1564, 5.6136, 8.2642], [-2.7188, 9.3561, 9.1463], [-1.3594, 7.173, 10.0284], [0.0, 9.9798, 6.5], [1.3594, 7.7967, 7.3821], [-8.1564, 5.6136, 8.2642], [0.0, 9.3561, 9.1463], [1.3594, 7.173, 10.0284], [1.3594, 4.0543, 6.5], [2.7188, 1.8712, 7.3821], [2.7188, 5.6136, 8.2642], [1.3594, 3.4306, 9.1463], [-6.797, 7.173, 10.0284], [2.7188, 9.9798, 6.5], [4.0782, 7.7967, 7.3821], [-5.4376, 5.6136, 8.2642], [2.7188, 9.3561, 9.1463], [4.0782, 7.173, 10.0284], [-4.0782, 4.0543, 6.5], [-2.7188, 1.8712, 7.3821], [-2.7188, 5.6136, 8.2642], [-4.0782, 3.4306, 9.1463], [6.797, 7.173, 10.0284], [-1.3594, 4.0543, 6.5], [0.0, 1.8712, 7.3821], [0.0, 5.6136, 8.2642], [-1.3594, 3.4306, 9.1463], [0.0, 1.2475, 10.0284], [5.437, 5.0078, 10.8929], [4.0739, 2.8505, 11.7449], [-4.0947, 6.5805, 12.6325], [5.4274, 4.342, 13.5955], [-5.4293, 8.0867, 14.3381], [-1.3588, 10.9266, 10.8983], [-2.7221, 8.7798, 11.7437], [-1.3519, 6.5732, 12.6204], [-1.3636, 10.2518, 13.5984], [-2.7182, 8.1247, 14.3533], [-4.0029, 6.002, 15.1352], [1.3608, 10.9314, 10.9003], [-0.0015, 8.7794, 11.7449], [1.3625, 6.588, 12.6213], [1.364, 10.299, 13.5678], [0.0194, 8.118, 14.3601], [-1.362, 6.0089, 15.1439], [2.7192, 4.9987, 10.9036], [1.3647, 2.8506, 11.7449], [-6.7963, 6.5601, 12.6977], [2.7197, 4.3298, 13.6279], [1.3528, 2.1612, 14.338], [-0.0734, 0.0764, 15.1352], [-5.4382, 5.0058, 10.9003], [2.7193, 8.7835, 11.7418], [4.0766, 6.588, 12.6213], [-5.4406, 4.3736, 13.5678], [2.7197, 8.1348, 14.3476], [1.3468, 6.009, 15.1484], [-2.7187, 5.0011, 10.8983], [-4.0757, 2.854, 11.745], [6.7909, 6.5732, 12.6204], [-2.713, 4.3263, 13.5984], [5.42, 8.1179, 14.36], [4.0927, 6.009, 15.1484], [0.0013, 5.0078, 10.8929], [-1.355, 2.8543, 11.7436], [0.0179, 0.655, 12.6326], [0.0119, 4.3422, 13.5954], [-1.3581, 2.1992, 14.3533], [6.8016, 6.0089, 15.1438]]}}}, {"form": 2, "energy, eV": {"r²SCAN": 0.6, "PBEsol": 0.72, "RPBE": 0.54}, "in r²SCAN": {"parts": [{"part": "Ir vacancy", "site's depth under the top": 0.8}]}}, {"form": 3, "energy, eV": {"r²SCAN": 1.24, "PBEsol": 1.46, "RPBE": 1.18}, "in r²SCAN": {"parts": [{"part": "Ir vacancy", "site's depth under the top": 1.5}]}}], "hops, with energies likewise": [{"hop": 1, "from form": 1, "to form": 3, "moves": ["Ir goes 2.52 Å, from Ir's site to Ir's site"], "saddle, eV": {"r²SCAN": 1.83, "PBEsol": 2.07, "RPBE": 1.76}, "r²SCAN Vineyard prefactor from form 1, THz": 40.0}, {"hop": 2, "from form": 3, "to form": 2, "moves": ["Ir goes 2.62 Å, from Ir's site to Ir's site"], "saddle, eV": {"r²SCAN": 2.07, "PBEsol": 2.42, "RPBE": 2.01}, "r²SCAN Vineyard prefactor from form 1, THz": 70.0}, {"hop": 3, "from form": 2, "to form": 1, "moves": ["Ir goes 2.55 Å, from Ir's site to Ir's site"], "saddle, eV": {"r²SCAN": 2.07, "PBEsol": 2.17, "RPBE": 1.89}, "r²SCAN Vineyard prefactor from form 1, THz": 22.0}], "directions": {"along [-110]": {"the hops in one period of r²SCAN's route, each in some orientation and sense": [1, 1], "limiting hop": {"r²SCAN": 1, "PBEsol": 1, "RPBE": 1}, "migration barrier, eV": {"r²SCAN": 1.83, "PBEsol": 2.07, "RPBE": 1.76, "spread": "0.30 eV, or 16% of their mean size"}, "activation energy, with its formation, eV": {"r²SCAN": 2.62, "PBEsol": 2.89, "RPBE": 2.48, "spread": "0.41 eV, or 15% of their mean size"}, "rates": {"r²SCAN unstable mode, i THz": 0.8, "r²SCAN Vineyard prefactor from form 1, in the fixed cell, THz": 40.0, "log10 of the passages over one such saddle each way, per second, over the number of defects in the lowest form": {"100 °C": {"r²SCAN": -11.2, "PBEsol": -14.3, "RPBE": -10.2, "spread": 4.1}, "300 °C": {"r²SCAN": -2.5, "PBEsol": -4.6, "RPBE": -1.9, "spread": 2.7}, "400 °C": {"r²SCAN": -0.1, "PBEsol": -1.9, "RPBE": 0.4, "spread": 2.3}}}, "log10 of the defect's own diffusion coefficient at 300 °C, in cm²/s": {"r²SCAN": -18.0, "PBEsol": -20.0, "RPBE": -17.3}, "log10 of δD, in cm³/s": {"100 °C": {"r²SCAN": -45.0, "PBEsol": -48.5, "RPBE": -43.1, "spread": 5.4}, "300 °C": {"r²SCAN": -32.6, "PBEsol": -34.9, "RPBE": -31.4, "spread": 3.5}, "400 °C": {"r²SCAN": -29.2, "PBEsol": -31.1, "RPBE": -28.1, "spread": 3.0}}, "limiting saddle, in r²SCAN": {"moving atoms": [{"element": "Ir", "off the straight line": 0.58, "neighbours": {"Ir": "1 at 2.42, 1 at 2.49, 1 at 2.63, 1 at 2.72"}, "Bader charge": -0.02}], "structure": {"elements, in order": "Ir76", "positions": [[4.0782, 4.0543, 6.5], [-4.0782, 7.7967, 7.3821], [5.4376, 5.6136, 8.2642], [4.0782, 3.4306, 9.1463], [-4.0782, 7.173, 10.0284], [-2.7188, 9.9798, 6.5], [-1.3594, 7.7967, 7.3821], [8.1564, 5.6136, 8.2642], [-2.7188, 9.3561, 9.1463], [-1.3594, 7.173, 10.0284], [0.0, 9.9798, 6.5], [1.3594, 7.7967, 7.3821], [-8.1564, 5.6136, 8.2642], [0.0, 9.3561, 9.1463], [1.3594, 7.173, 10.0284], [1.3594, 4.0543, 6.5], [2.7188, 1.8712, 7.3821], [2.7188, 5.6136, 8.2642], [1.3594, 3.4306, 9.1463], [-6.797, 7.173, 10.0284], [2.7188, 9.9798, 6.5], [4.0782, 7.7967, 7.3821], [-5.4376, 5.6136, 8.2642], [2.7188, 9.3561, 9.1463], [4.0782, 7.173, 10.0284], [-4.0782, 4.0543, 6.5], [-2.7188, 1.8712, 7.3821], [-2.7188, 5.6136, 8.2642], [-4.0782, 3.4306, 9.1463], [6.797, 7.173, 10.0284], [-1.3594, 4.0543, 6.5], [0.0, 1.8712, 7.3821], [0.0, 5.6136, 8.2642], [-1.3594, 3.4306, 9.1463], [0.0, 1.2475, 10.0284], [5.4299, 4.9942, 10.8958], [4.0629, 2.8352, 11.7532], [-4.0813, 6.58, 12.6325], [5.4195, 4.3413, 13.6276], [-5.4402, 8.0901, 14.3485], [-1.3487, 10.9232, 10.9019], [-2.7285, 8.7719, 11.7361], [-1.3421, 6.5893, 12.6179], [-1.4034, 10.2548, 13.553], [-2.7294, 8.1194, 14.3533], [-4.0699, 5.9935, 15.1482], [1.353, 10.9221, 10.912], [0.004, 8.8003, 11.7574], [1.3629, 6.6408, 12.6288], [2.2248, 10.8526, 14.9053], [0.0083, 8.1584, 14.3477], [-1.3729, 6.0412, 15.1311], [2.715, 5.0067, 10.9067], [1.3667, 2.8536, 11.7445], [-6.8345, 6.4962, 12.7253], [2.7197, 4.3365, 13.6236], [1.3476, 2.1517, 14.3189], [0.0011, -0.0533, 15.03], [-5.449, 4.998, 10.8894], [2.7103, 8.7866, 11.7516], [4.0557, 6.6037, 12.6275], [-5.3307, 4.3608, 13.4771], [2.6327, 8.308, 14.3953], [1.356, 6.0482, 15.1401], [-2.7096, 4.995, 10.9019], [-4.0589, 2.834, 11.7282], [6.7853, 6.5672, 12.6265], [-2.7025, 4.3385, 13.6054], [5.4678, 8.1109, 14.3452], [4.0307, 6.087, 15.1275], [0.0035, 5.0108, 10.898], [-1.3468, 2.8493, 11.7553], [0.0225, 0.648, 12.6063], [0.01, 4.3454, 13.609], [-1.3416, 2.1715, 14.3772], [6.8005, 5.9944, 15.149]]}}}, "across [-110]": {"the hops in one period of r²SCAN's route, each in some orientation and sense": [3, 1, 2], "limiting hop": {"r²SCAN": 3, "PBEsol": 2, "RPBE": 2}, "migration barrier, eV": {"r²SCAN": 2.07, "PBEsol": 2.42, "RPBE": 2.01, "spread": "0.41 eV, or 19% of their mean size"}, "activation energy, with its formation, eV": {"r²SCAN": 2.86, "PBEsol": 3.24, "RPBE": 2.73, "spread": "0.51 eV, or 17% of their mean size"}, "rates": {"r²SCAN unstable mode, i THz": 2.6, "r²SCAN Vineyard prefactor from form 1, in the fixed cell, THz": 22.0, "prefactor in a method with another limiting hop or lowest form, from r²SCAN's vibrations of those, as used, THz": {"PBEsol": 70.0, "RPBE": 70.0}, "log10 of the passages over one such saddle each way, per second, over the number of defects in the lowest form": {"100 °C": {"r²SCAN": -14.6, "PBEsol": -18.8, "RPBE": -13.3, "spread": 5.5}, "300 °C": {"r²SCAN": -4.9, "PBEsol": -7.4, "RPBE": -3.9, "spread": 3.5}, "400 °C": {"r²SCAN": -2.1, "PBEsol": -4.3, "RPBE": -1.2, "spread": 3.1}}}, "log10 of the defect's own diffusion coefficient at 300 °C, in cm²/s": {"r²SCAN": -19.1, "PBEsol": -21.6, "RPBE": -18.1}, "log10 of δD, in cm³/s": {"100 °C": {"r²SCAN": -47.3, "PBEsol": -51.8, "RPBE": -45.0, "spread": 6.8}, "300 °C": {"r²SCAN": -33.8, "PBEsol": -36.5, "RPBE": -32.2, "spread": 4.3}, "400 °C": {"r²SCAN": -30.1, "PBEsol": -32.3, "RPBE": -28.6, "spread": 3.7}}, "limiting saddle, in r²SCAN": {"moving atoms": [{"element": "Ir", "off the straight line": 0.2, "neighbours": {"Ir": "2 at 2.45, 1 at 2.53, 1 at 2.80, 1 at 2.84"}, "Bader charge": -0.0}], "structure": {"elements, in order": "Ir76", "positions": [[4.0782, 4.0543, 6.5], [-4.0782, 7.7967, 7.3821], [5.4376, 5.6136, 8.2642], [4.0782, 3.4306, 9.1463], [-4.0782, 7.173, 10.0284], [-2.7188, 9.9798, 6.5], [-1.3594, 7.7967, 7.3821], [8.1564, 5.6136, 8.2642], [-2.7188, 9.3561, 9.1463], [-1.3594, 7.173, 10.0284], [0.0, 9.9798, 6.5], [1.3594, 7.7967, 7.3821], [-8.1564, 5.6136, 8.2642], [0.0, 9.3561, 9.1463], [1.3594, 7.173, 10.0284], [1.3594, 4.0543, 6.5], [2.7188, 1.8712, 7.3821], [2.7188, 5.6136, 8.2642], [1.3594, 3.4306, 9.1463], [-6.797, 7.173, 10.0284], [2.7188, 9.9798, 6.5], [4.0782, 7.7967, 7.3821], [-5.4376, 5.6136, 8.2642], [2.7188, 9.3561, 9.1463], [4.0782, 7.173, 10.0284], [-4.0782, 4.0543, 6.5], [-2.7188, 1.8712, 7.3821], [-2.7188, 5.6136, 8.2642], [-4.0782, 3.4306, 9.1463], [6.797, 7.173, 10.0284], [-1.3594, 4.0543, 6.5], [0.0, 1.8712, 7.3821], [0.0, 5.6136, 8.2642], [-1.3594, 3.4306, 9.1463], [0.0, 1.2475, 10.0284], [5.4383, 5.0025, 10.8921], [4.0835, 2.8483, 11.7736], [-4.134, 6.6213, 12.7225], [5.4436, 4.3361, 13.5673], [-6.0028, 6.8974, 14.8421], [-1.3655, 10.9214, 10.8927], [-2.7375, 8.7693, 11.7635], [-1.3641, 6.5741, 12.6138], [-1.3511, 10.2554, 13.6115], [-2.6609, 8.1233, 14.3537], [-3.7986, 5.9004, 15.242], [1.3546, 10.9228, 10.8879], [0.0085, 8.765, 11.7438], [1.371, 6.5761, 12.6207], [1.3492, 10.2753, 13.5492], [0.0281, 8.1213, 14.3682], [-1.2618, 6.005, 15.1427], [2.7247, 4.9962, 10.8964], [1.3769, 2.8577, 11.7452], [-6.8439, 6.5638, 12.5709], [2.7449, 4.3281, 13.5784], [1.3348, 2.1599, 14.325], [-0.0615, 0.0654, 15.1478], [-5.4307, 5.0099, 10.89], [2.7327, 8.7923, 11.7497], [4.0822, 6.5935, 12.6134], [-5.4487, 4.4277, 13.6545], [2.7284, 8.1267, 14.3459], [1.3988, 5.9944, 15.1493], [-2.7179, 5.0037, 10.9094], [-4.0805, 2.8674, 11.7483], [6.7897, 6.5803, 12.6143], [-2.6709, 4.3079, 13.5918], [5.4243, 8.1222, 14.352], [4.109, 5.9804, 15.1211], [0.0027, 5.006, 10.901], [-1.3582, 2.8386, 11.7449], [-0.0046, 0.6375, 12.6234], [0.0345, 4.336, 13.6076], [-1.341, 2.1858, 14.3624], [6.8059, 5.9976, 15.1432]]}}}}, "repeated in a wider and thicker slab of 180 sites, with no vibrations": {"formation energy, eV": {"r²SCAN": 0.8, "PBEsol": 0.84, "RPBE": 0.73}, "migration barrier, eV": {"along [-110]": {"r²SCAN": 1.77, "PBEsol": 2.01, "RPBE": 1.71}, "across [-110]": {"r²SCAN": 1.99, "PBEsol": 2.3, "RPBE": 1.9}}}, "for reference, copper's vacancy on (111), calculated alike": {"migration barrier, eV": {"r²SCAN": 0.74, "PBEsol": 0.75, "RPBE": 0.63}, "activation energy, with its formation, eV": {"r²SCAN": 1.61, "PBEsol": 1.68, "RPBE": 1.35}}, "run_times": ["r²SCAN relaxation of the crystal, and its stresses in each functional, in the DFT code (1 atoms): 17 s on 16 vCPUs (AMD EPYC).", "r²SCAN relaxation of the clean face in the DFT code, 2 runs (11 to 15 atoms): 69 to 102 s each on 16 vCPUs (Intel Xeon, Intel Xeon 6975P-C).", "r²SCAN relaxation (77 atoms): 126 s on 16 vCPUs (Intel Xeon Platinum 8488C).", "r²SCAN single point, with a search for lower electronic states, in the DFT code, 7 runs (76 to 77 atoms): 709 to 2,087 s each on 16 vCPUs (AMD EPYC, AMD EPYC 9755, Intel Xeon, Intel Xeon 6975P-C).", "PBEsol single point, with a search for lower electronic states, in the DFT code, 8 runs (77 to 180 atoms): 17 to 39 s each on one H100.", "RPBE single point, with a search for lower electronic states, in the DFT code, 7 runs (76 to 77 atoms): 148 to 623 s each on 16 vCPUs (AMD EPYC 9755, AMD EPYC 9R45, Intel Xeon, Intel Xeon 6975P-C, Intel Xeon Platinum 8488C).", "r²SCAN vibrations in the DFT code (77 atoms): 7,420 s on 16 vCPUs (Intel Xeon).", "search for forms and paths on a learned potential, 3 runs (76 to 179 atoms): 384 to 1,580 s each on 16 vCPUs (AMD EPYC).", "r²SCAN single points on proposed structures in the DFT code, 2 runs (76 atoms): 276 to 819 s each on 16 vCPUs (AMD EPYC, Intel Xeon).", "r²SCAN relaxation, 9 runs (76 to 180 atoms): 12 to 27 s each on one H100.", "r²SCAN climbing-image elastic band in the DFT code, 8 runs (76 to 179 atoms): 48 to 160 s each on one H100.", "PBEsol single point, with a search for lower electronic states, in the DFT code, 6 runs (76 atoms): 264 to 604 s each on 16 vCPUs (AMD EPYC 9755, Intel Xeon, Intel Xeon 6975P-C).", "r²SCAN vibrations, for some of the atoms, in the DFT code, 8 runs (76 atoms): 7,523 to 27,222 s each on 16 vCPUs (AMD EPYC, Intel Xeon, Intel Xeon 6975P-C).", "r²SCAN vibrations, for some of the atoms, in the DFT code, 3 runs (76 atoms): 293 to 300 s each on one H100.", "r²SCAN single point, with a search for lower electronic states, in the DFT code, 7 runs (179 to 180 atoms): 319 to 700 s each on one H100.", "PBEsol single point, with a search for lower electronic states, in the DFT code, in which at least one calculation stopped for want of memory, 6 runs (179 to 180 atoms): 449 to 1,632 s each on 16 vCPUs (AMD EPYC, Intel Xeon).", "RPBE single point, with a search for lower electronic states, in the DFT code, in which at least one calculation stopped for want of memory, 6 runs (179 to 180 atoms): 473 to 910 s each on 16 vCPUs (AMD EPYC, Intel Xeon, Intel Xeon 6975P-C).", "RPBE single point, with a search for lower electronic states, in the DFT code, 7 runs (179 to 180 atoms): 26 to 44 s each on one H100.", "r²SCAN single points on proposed structures in the DFT code, 2 runs (179 atoms): 32 to 44 s each on one H100.", "r²SCAN climbing-image elastic band in the DFT code (179 atoms): 5,173 s on 16 vCPUs (Intel Xeon 6975P-C).", "r²SCAN single point, with a search for lower electronic states, in the DFT code, in which at least one calculation stopped for want of memory, 5 runs: 1,124 to 9,389 s each on 16 vCPUs (AMD EPYC 9755, Intel Xeon)."]}